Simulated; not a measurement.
{"material": "amorphous Al₆₇Si₂₁Ca₁₂ oxynitride with 24% N", "family": "silicate glasses and oxynitrides", "design": {"base": "Al", "second": "Ca", "second_percent": 12, "third": "Si", "third_percent": 21, "fourth": null, "fourth_percent": 0, "nitrogen": 24}, "nominal_atomic_percent": {"Al": 28.16, "Ca": 5.04, "N": 13.91, "O": 44.06, "Si": 8.83}, "method": "One cell of this glass, which learned potentials quenched from the melt and DFT then relaxed. One cell's values scatter about the glass's. Springs kept the hot anions from pairing. So fast a quench leaves more disorder than a real glass has, and the composition may really crystallise or unmix. VASP then calculated the cells in r²SCAN+rVV10 at one k-point, without spin. A cell counts as relaxed if no force is over 0.15 eV/Å. A learned potential proposes how the ions follow a strain or a field, and directions in which it slides are pinned. That can leave one cell's modulus a fifth too high. The moduli are Voigt's averages, an upper bound. Neighbours are counted within 1.32 times the cation's usual distance to its three nearest anions, and their means are over the cations. The mean bond length averages each kind of bond's median. The formation energy is from the elements' crystals and molecules, whose runs had their own cutoff and k-meshes, with no correction. The electrons' responses are plain r²SCAN's. The spectrum is of independent electrons on a finer mesh, with the empty bands raised by HSE06's shift. Tauc's line is fitted where α is 30,000 to 200,000 per cm, and no gap is given where it ends well below the cells' lowest transitions. The index is at 633 nm, from ε∞ in a finite field, with that spectrum's dispersion.", "check_against_measurements": {"summary": "Against measurements on dense films and bulk glasses of oxides and oxynitrides, this method's mean error, and its root-mean-square error in a change, were: density 1% low and 5% (45 cases); Young's modulus 18% low and 21% (29 cases); index 1% high and 3% (34 cases); dielectric constant κ 3% low and 37% (76 cases); Tauc gap 13% low and 23% (31 cases, and 1 with no value). Over amorphous materials of all sorts, they were 1% high and 2% for 50 bond lengths, and 1% high and 13% for 53 coordination numbers. No formation energy or thermal conductivity was compared.", "properties": {"density": {"bar": "met", "least_change_taken_as_resolved": "12%"}, "Young's modulus": {"bar": "missed, with an error in a change of 21% (23% among films), against a bar of 11% and 64% for predicting no change", "least_change_taken_as_resolved": "26%"}, "refractive index": {"bar": "missed, with an error in a change of 4.1% among films, against a bar of 3.5% and 19% for predicting no change", "least_change_taken_as_resolved": "7%"}, "dielectric constant κ": {"bar": "missed, with an error in a change of 37% (45% among films), against a bar of 15% and 90% for predicting no change", "least_change_taken_as_resolved": "57%"}, "Tauc gap": {"bar": "missed, with an error in a change of 23%, against a bar of 9% and 39% for predicting no change", "least_change_taken_as_resolved": "26%"}, "mean bond length": {"bar": "missed, with an error in a change of 2.7% among films, against a bar of 2% and 22% for predicting no change", "least_change_taken_as_resolved": "4%"}, "mean coordination number": {"bar": "missed, with an error in a change of 13% (15% among films), against a bar of 10% and 69% for predicting no change", "least_change_taken_as_resolved": "17%"}}}, "atoms_in_the_cell": {"Al": 27, "Ca": 5, "N": 13, "O": 42, "Si": 8}, "density_g_per_cm3": 3.063, "youngs_modulus_gpa": 160.606, "mean_coordination": 4.675, "mean_bond_length_angstrom": 1.931, "formation_energy_ev_per_atom": -2.716, "bulk_modulus_gpa": 100.554, "shear_modulus_gpa": 65.086, "failures": [], "structure_from_the_learned_potential": {"cubic_cell_side_angstrom": 10.299, "positions_angstrom": {"Al": [[4.972, 1.151, 4.833], [6.839, 0.064, 10.092], [2.79, 6.35, 4.777], [5.555, 5.883, 6.818], [5.306, 9.698, 2.877], [7.803, 9.381, 4.541], [0.021, 6.281, 6.181], [8.396, 1.209, 2.6], [8.206, 5.285, 5.138], [4.217, 7.776, 1.53], [6.332, 6.584, 2.374], [8.596, 2.259, 8.46], [8.045, 5.096, 8.645], [6.837, 7.002, 10.0], [2.876, 7.043, 7.369], [1.469, 8.969, 1.55], [2.423, 3.315, 5.044], [3.129, 4.088, 2.226], [10.055, 4.046, 3.718], [9.979, 7.441, 10.065], [0.859, 0.049, 8.87], [9.845, 0.614, 0.549], [0.488, 1.663, 6.047], [1.306, 1.606, 2.878], [8.008, 4.342, 1.62], [0.147, 7.321, 3.428], [5.829, 2.225, 1.728]], "Ca": [[3.339, 0.918, 0.497], [4.862, 4.595, 9.829], [0.779, 3.734, 0.009], [5.355, 4.158, 4.231], [8.161, 8.848, 7.882]], "N": [[1.896, 7.8, 4.051], [4.269, 9.632, 4.595], [8.406, 0.806, 4.41], [9.901, 5.803, 4.409], [6.347, 2.155, 5.695], [5.011, 7.425, 3.345], [2.114, 10.251, 2.754], [8.276, 10.197, 1.191], [0.81, 2.614, 4.411], [2.583, 7.746, 0.858], [4.232, 7.035, 6.06], [10.133, 8.002, 1.601], [2.951, 4.746, 3.965]], "O": [[2.784, 5.08, 0.815], [8.865, 5.504, 6.851], [7.707, 0.729, 8.707], [1.588, 10.119, 5.325], [2.479, 0.694, 8.563], [4.654, 9.446, 1.333], [4.528, 1.83, 7.527], [6.59, 8.618, 5.598], [1.957, 2.575, 6.754], [1.773, 6.025, 6.362], [10.106, 1.518, 9.368], [8.54, 6.801, 9.273], [6.968, 9.204, 3.018], [3.337, 6.333, 8.886], [9.095, 2.191, 6.645], [6.602, 8.713, 9.527], [1.198, 10.265, 0.372], [9.055, 8.456, 3.702], [6.575, 5.703, 5.432], [5.349, 6.606, 0.817], [10.062, 8.946, 9.146], [7.518, 2.63, 1.973], [7.248, 4.961, 0.151], [10.044, 1.549, 2.044], [4.84, 4.257, 6.827], [9.212, 3.829, 9.037], [6.334, 6.069, 8.373], [9.73, 4.285, 2.0], [5.547, 1.153, 3.113], [0.849, 6.162, 9.727], [6.925, 3.309, 8.102], [8.439, 3.56, 4.595], [4.826, 3.634, 1.898], [2.206, 2.657, 1.805], [2.993, 3.143, 9.246], [3.758, 2.309, 4.718], [7.137, 5.177, 2.952], [7.611, 7.402, 1.449], [10.028, 8.067, 6.252], [5.662, 1.332, 0.27], [2.026, 8.552, 7.461], [0.217, 0.188, 7.141]], "Si": [[8.483, 8.661, 2.041], [5.711, 2.886, 7.108], [5.095, 8.096, 4.972], [2.983, 2.123, 8.022], [0.913, 9.148, 6.479], [2.375, 6.392, 10.236], [8.022, 2.13, 5.365], [2.516, 9.407, 4.13]]}}, "structure_relaxed_by_dft": {"cubic_cell_side_angstrom": 10.287, "positions_angstrom": {"Al": [[4.965, 1.146, 4.837], [6.818, 0.072, 10.074], [2.762, 6.338, 4.797], [5.544, 5.875, 6.806], [5.307, 9.666, 2.883], [7.819, 9.363, 4.552], [0.005, 6.263, 6.188], [8.382, 1.202, 2.61], [8.189, 5.283, 5.109], [4.215, 7.781, 1.51], [6.322, 6.567, 2.363], [8.594, 2.264, 8.449], [8.025, 5.083, 8.632], [6.819, 6.993, 9.987], [2.869, 7.028, 7.372], [1.459, 8.962, 1.537], [2.424, 3.31, 5.043], [3.125, 4.083, 2.228], [10.053, 4.041, 3.702], [9.964, 7.422, 10.046], [0.851, 0.043, 8.852], [9.834, 0.624, 0.546], [0.489, 1.641, 6.019], [1.309, 1.605, 2.872], [8.002, 4.336, 1.61], [0.148, 7.307, 3.424], [5.82, 2.225, 1.736]], "Ca": [[3.343, 0.899, 0.487], [4.855, 4.576, 9.826], [0.788, 3.725, 10.28], [5.357, 4.143, 4.237], [8.141, 8.842, 7.881]], "N": [[1.883, 7.798, 4.08], [4.264, 9.627, 4.604], [8.438, 0.798, 4.43], [9.899, 5.79, 4.406], [6.352, 2.139, 5.691], [5.029, 7.47, 3.324], [2.113, 10.234, 2.745], [8.265, 10.191, 1.175], [0.814, 2.614, 4.402], [2.576, 7.744, 0.85], [4.218, 7.02, 6.046], [10.114, 7.992, 1.597], [2.937, 4.749, 3.963]], "O": [[2.78, 5.073, 0.823], [8.837, 5.483, 6.841], [7.69, 0.739, 8.69], [1.569, 10.129, 5.317], [2.473, 0.682, 8.546], [4.667, 9.447, 1.324], [4.531, 1.82, 7.523], [6.585, 8.615, 5.6], [1.959, 2.563, 6.743], [1.757, 6.007, 6.378], [10.092, 1.517, 9.347], [8.519, 6.79, 9.263], [6.99, 9.24, 3.021], [3.344, 6.315, 8.881], [9.1, 2.208, 6.646], [6.582, 8.706, 9.513], [1.192, 10.26, 0.365], [9.047, 8.429, 3.701], [6.562, 5.714, 5.416], [5.332, 6.595, 0.812], [10.058, 8.919, 9.123], [7.51, 2.627, 1.98], [7.223, 4.957, 0.155], [10.031, 1.537, 2.05], [4.838, 4.245, 6.802], [9.197, 3.828, 9.05], [6.317, 6.064, 8.361], [9.726, 4.288, 1.983], [5.54, 1.146, 3.114], [0.85, 6.146, 9.707], [6.928, 3.319, 8.088], [8.434, 3.554, 4.582], [4.827, 3.64, 1.913], [2.211, 2.652, 1.799], [2.996, 3.136, 9.235], [3.765, 2.316, 4.712], [7.144, 5.173, 2.957], [7.588, 7.405, 1.445], [9.992, 8.051, 6.247], [5.651, 1.352, 0.265], [2.026, 8.54, 7.434], [0.198, 0.18, 7.131]], "Si": [[8.466, 8.661, 2.041], [5.712, 2.876, 7.1], [5.089, 8.086, 4.973], [2.983, 2.113, 8.009], [0.899, 9.13, 6.462], [2.375, 6.383, 10.227], [8.03, 2.13, 5.365], [2.512, 9.403, 4.129]]}}, "run_times": ["melt and quench on the learned potential PET-MAD-S 1.6 (with VASP's single points, to correct its pressure), 6 runs (95 to 100 atoms): 6,414 to 9,027 s each on 4 vCPUs (AMD EPYC).", "r²SCAN+rVV10 relaxation in VASP, 6 runs (95 to 100 atoms): 186 to 1,218 s each on 16 vCPUs (AMD EPYC, Intel Xeon).", "r²SCAN response to a field in VASP, 4 runs (100 atoms): 798 to 1,805 s each on 16 vCPUs (AMD EPYC, Intel Xeon).", "r²SCAN+rVV10 force constants in VASP, 4 runs (100 atoms): 561 to 1,058 s each on 16 vCPUs (AMD EPYC).", "r²SCAN+rVV10 elastic constants in VASP, 6 runs (95 to 100 atoms): 649 to 1,163 s each on 16 vCPUs (AMD EPYC, Intel Xeon).", "HSE06 levels in VASP, 4 runs (100 atoms): 93 to 174 s each on 16 vCPUs (AMD EPYC, Intel Xeon).", "r²SCAN optical spectrum in VASP, 4 runs (100 atoms): 603 to 1,167 s each on 16 vCPUs (AMD EPYC, Intel Xeon)."]}